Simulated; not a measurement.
{"formula": "K2NbF7", "space_group": "P2_1/c", "property": "elastic stiffness", "method": {"name": "r²SCAN, from the stresses under strains of about 1% with the atoms relaxed, at 0 K", "program": "dft", "known_error": "In our tests of r²SCAN on semiconductors and insulators without moments, the bulk modulus was typically 6% from the measured one (167 crystals), and the shear modulus 4%, mostly too high (57)."}, "notes": ["The constants are the independent ones, in Voigt's notation, with x along a and y in the plane of a and b.", "The first three moduli are a polycrystal's, as Hill's means of Reuss's and Voigt's bounds, and they give the sound speeds and the Debye temperature. The hydrostatic bulk modulus is a single crystal's, in the limit of zero pressure. The minimum conductivity is Cahill's estimate of what vibrations alone would carry in the same solid fully disordered, at high temperature, and isn't the crystal's.", "An elastically stable crystal can still have unstable vibrations.", "The remaining notes are on the crystal's structure and ground state.", "The gap of a halide in r²SCAN is typically 25 to 35% too narrow, by our tests."], "values": {"bulk_modulus_GPa": 27.6, "shear_modulus_GPa": 13.8, "young_modulus_GPa": 35.5, "poisson_ratio": 0.29, "elastically_stable": true, "elastic_constants_GPa": {"C11": 38.6, "C12": 21.1, "C13": 20.9, "C22": 48.1, "C23": 18.2, "C33": 41.8, "C44": 14.8, "C55": 17.1, "C66": 16.4, "C15": -2.1, "C25": -0.9, "C35": 1.5, "C46": 0.6}, "density_g_per_cm3": 3.25, "hydrostatic_bulk_modulus_GPa": 27.5, "bulk_modulus_bounds_GPa": [27.5, 27.7], "shear_modulus_bounds_GPa": [13.4, 14.2], "universal_anisotropy_index": 0.3, "bulk_over_shear_modulus": 2.0, "young_moduli_along_x_y_z_GPa": [24.2, 35.1, 28.8], "linear_compressibilities_along_x_y_z_per_TPa": [13.6, 10.0, 12.7], "longitudinal_sound_speed_km_per_s": 3.76, "transverse_sound_speed_km_per_s": 2.06, "mean_sound_speed_km_per_s": 2.3, "debye_temperature_K": 274, "minimum_lattice_thermal_conductivity_W_per_m_K": 0.7}, "measured": ["Measured: density 3.21 g/cm³ (monoclinic)."], "structure": {"cell": {"a": 5.774, "b": 12.659, "c": 8.507, "beta": 90.07}, "sites": [["K", "4e", 0.237, 0.2173, 0.4451], ["K", "4e", 0.2378, 0.5599, 0.3204], ["Nb", "4e", 0.2735, 0.6289, 0.7799], ["F", "4e", 0.0433, 0.6075, 0.6111], ["F", "4e", 0.0439, 0.7442, 0.8018], ["F", "4e", 0.1934, 0.6253, 0.0009], ["F", "4e", 0.2077, 0.0216, 0.2914], ["F", "4e", 0.4348, 0.0767, 0.6303], ["F", "4e", 0.4641, 0.7424, 0.2933], ["F", "4e", 0.4662, 0.6099, 0.5914]], "relaxed_in": "r²SCAN", "starting_structure": "a calculated one from the Materials Project"}, "ground_state": {"method": "r²SCAN", "program": "dft", "energy_above_hull_meV_per_atom": 0, "magnetic_order": "none"}, "run_times": {"this_property": ["r²SCAN relaxation in a fixed cell for the elastic constants, 9 runs (40 atoms, 36 k-points): from 9 s (1 step) to 35 s (5 steps) on 16 vCPUs (AMD EPYC), summing to 3.5 min."]}}